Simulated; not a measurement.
{"formula": "CdIn2GeAs4", "space_group": "I-42m", "property": "point defect", "of": {"defect": "As vacancy"}, "method": {"name": "DD-RSH-CAM supercell at one k-point, with the atoms held where r²SCAN+rVV10 left them after a search in PBEsol, and corrected for its size", "program": "VASP 6.6.1, with our DFT code for the band gap and the permittivities, and pydefect 0.10.1 for the correction", "known_error": "Seven anion vacancies' levels were 0.2 eV from measured ones on average."}, "notes": ["Those differ slightly, which adds to the error of any difference between the runs, and can by itself fail a check.", "VASP then ran DD-RSH-CAM on four of the defect's structures and on the perfect cell, with the atoms held. Those are the states that were stable in r²SCAN or might become so, and the hybrid hasn't tested any other charge. The valence-band top is the perfect cell's highest level, moved by r²SCAN's step from its k-point to the true top, and the gap of 0.5 eV is DD-RSH-CAM's by our DFT code. DD-RSH-CAM's share of exact exchange falls from 100% at short range to 7% at long range, which is the inverse of the crystal's electronic permittivity, and is half way between at 0.4 Å."], "caution": "Some of these results are doubtful; see the notes after them.", "values": {"host_band_gap_eV": 0.54, "stable_charges": [1, 0], "transition_levels": [{"charges": "+1/0", "above_valence_band_eV": 0.48, "below_conduction_band_eV": 0.06}]}, "structure": {"cell": {"a": 6.024, "c": 11.69}, "sites": [["Cd", "2a", 0, 0, 0], ["In", "4d", 0, 0.5, 0.25], ["Ge", "2b", 0, 0, 0.5], ["As", "8i", 0.235, 0.235, 0.3811]], "relaxed_in": "r²SCAN+rVV10", "starting_structure": "a calculated one from the Alexandria database"}, "ground_state": {"method": "r²SCAN+rVV10", "program": "our DFT code", "energy_above_hull_meV_per_atom": 6, "magnetic_order": "none"}, "notes_on_the_results": {"notes": ["Charges from +3 to −3 were calculated, in a supercell of 48 atoms whose images lie 11.2 Å apart. There, at one mean-value k-point, away from Γ, VASP relaxed 22 defect structures with PBEsol, and then, with r²SCAN+rVV10, the best at each charge that the defect held. A relaxation stops, often at its first step in the second functional, once it is predicted to gain under 4 meV more in the first or 8 meV in the second, and that gain is counted. One that runs out of steps may have up to 50 meV left. The size correction (after Kumagai and Oba) uses a static permittivity of 15.4 to 15.5 by axis, from our DFT code's perturbation theory with r²SCAN. That functional gives this crystal a direct gap of only 0.16 eV, so the permittivity is a rough one, from a coarse k-mesh that avoids the points of high symmetry.", "As the Fermi level rises through the gap, the defect's charge goes from +1 to 0. (+1/0) lies 0.48 eV above the valence-band top and 0.06 eV below the conduction-band bottom. No negative state was found to be stable in the gap (though the crossing (0/−1) lies only 0.03 eV inside the conduction band).", "Counting from the valence-band top, the study from r²SCAN+rVV10's energies, in HSE06's gap of 0.5 eV, has (+1/0) at 0.32 eV; (0/−1) at 0.45 eV. That puts (+1/0) 0.15 eV and (0/−1) 0.02 eV below HSE06's conduction-band bottom.", "At a charge of +1, its nearest Ge (at first 2.44 Å away) moves about 0.35 Å inwards, its 2 nearest In (at first 2.63 Å away) move by up to 0.4 Å outwards and 0.5 Å inwards, and its nearest Cd (at first 2.65 Å away) moves about 0.4 Å outwards. At a charge of 0, with one unpaired electron, its nearest Ge (at first 2.44 Å away) moves about 0.2 Å inwards, its 2 nearest In (at first 2.63 Å away) move about 0.45 Å inwards, and its nearest Cd (at first 2.65 Å away) moves about 0.3 Å outwards.", "The remaining notes are on the crystal's structure and ground state.", "In r²SCAN+rVV10, a gap as narrow as this crystal's is often half the real one, or less."]}, "run_times": {"this_property": ["Our DFT code, r²SCAN DFPT permittivity and Born charges with their ground state (8 atoms, 200 k-points, 9×9×9 k-mesh for the density and further k-points of its own for the field's response): 52 s on 16 vCPUs (AMD EPYC).", "Our DFT code, RPA@r²SCAN dielectric matrix at one q-point with its ground state (8 atoms, 4 k-points, 885 empty bands, 150 eV screening cutoff): 27 s on 16 vCPUs (AMD EPYC).", "Our DFT code, DD-RSH-CAM single point (8 atoms, 75 k-points): 48 s on 16 vCPUs (AMD EPYC).", "Our DFT code, DD-RSH-CAM's screened stand-in single point with band energies (8 atoms, 75 k-points, bands at 3 k-points): 97 s on 16 vCPUs (AMD EPYC).", "Our DFT code, r²SCAN single point, 2 runs (8 atoms): 11 s (75 k-points) and 14 s (200 k-points) on 4 vCPUs (AMD EPYC).", "Our DFT code, r²SCAN single point with band energies, 5 runs (8 atoms, 5×5×5 k-mesh): from 8 s (bands at 4 k-points) to 22 s (bands at 70 k-points) on 4 vCPUs (AMD EPYC), summing to 64 s.", "Our DFT code, HSE06 single point (8 atoms, 75 k-points): 41 s on 16 vCPUs (AMD EPYC).", "Our DFT code, HSE06 single point with band energies (8 atoms, 75 k-points, bands at 3 k-points): 69 s on 16 vCPUs (AMD EPYC).", "Our DFT code, r²SCAN DFPT permittivity and Born charges with their ground state (8 atoms, 75 k-points): 11 min on 4 vCPUs (AMD EPYC).", "Our DFT code, r²SCAN DFPT Γ-point phonons with their ground state (8 atoms, 75 k-points): 10 min on 16 vCPUs (AMD EPYC).", "pydefect, finite-size charge corrections, 28 runs: 2 to 3 s each on 4 vCPUs, summing to 63 s.", "Its runs, timed or not, include those on the perfect crystal, and the semilocal search for the defect's structures."]}}